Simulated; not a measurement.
{"formula": "CoPd3As2", "space_group": "Ibam", "property": "orbital make-up of the electronic states", "method": {"name": "r²SCAN, with Löwdin's projections of the states", "program": "our DFT code", "known_error": "In our tests on 61 crystals, our DFT code and VASP agreed within 0.05 eV on a centre and 1 point on a share nine times in ten, but another choice of orbitals often changes a share by 10 to 60% of itself, and typically moves a centre by 0.1 eV, or by 0.3 for an early metal's d and 0.7 for a metal's p."}, "notes": ["Our DFT code projects the states on free atoms' orbitals, made orthogonal by Löwdin's method, and our own script averages over energy, so counts and shares are approximate.", "A shell's centre is the mean energy of the middle 80% of its filled states, over all its element's atoms, and its marks are the means around their 10% and 90% points. Its count includes its share of the bonds, so a formally empty shell has one too.", "Energies are from the Fermi level, and states are counted down to −12 eV, or −17 for As 4s and As 4p. A shell may have gaps between its marks, so its centre is a mean and needn't be a level. Weight in a distant band can pull a mark far out, and the centre too.", "Densities of states are of both spins, and are converged to about 5%, except beside narrow peaks and in dips. Those at the Fermi level are averaged over about 0.1 eV, so beside a steep edge they take in its tail.", "The rest of the states lies in shells that aren't named, such as most elements' outer s, or in no orbital, as between the atoms. Most metals' empty p shells aren't projected on, so their neighbours' counts and shares take in part of that weight.", "The remaining notes are on the crystal's structure and ground state.", "r²SCAN puts the magnetic metals Cr, Fe and Co too low in energy beside many of their compounds, so one that has been made can seem unstable, most of all where that element is among its competing phases."], "caution": "The crystal's structure or ground state is in some doubt; see the notes after the results.", "structure": {"cell": {"a": 5.595, "b": 12.042, "c": 5.361}, "sites": [["Co", "4a", 0, 0, 0.25], ["Pd", "4b", 0.5, 0, 0.25], ["Pd", "8j", 0.2313, 0.1807, 0], ["As", "8j", 0.2156, 0.8799, 0]], "relaxed_in": "r²SCAN", "starting_structure": "a calculated one from the Alexandria database"}, "values": {"filled_shells": {"Co 3d": {"electrons_per_atom": 8.0, "centre_eV": -2.21, "lower_mark_eV": -4.6, "upper_mark_eV": -1.0}, "Pd 4d": {"electrons_per_atom": 9.2, "centre_eV": -3.51, "lower_mark_eV": -5.8, "upper_mark_eV": -1.7}, "As 4s": {"electrons_per_atom": 1.6, "centre_eV": -12.5, "lower_mark_eV": -13.5, "upper_mark_eV": -5.8}, "As 4p": {"electrons_per_atom": 3.5, "centre_eV": -5.2, "lower_mark_eV": -7.0, "upper_mark_eV": -1.7}}, "states_at_the_fermi_level_per_eV_per_atom": 0.38, "mean_states_per_eV_per_atom_in_ranges_from_the_fermi_level": {"−1.5 to 0 eV": 0.54, "−0.3 to 0 eV": 0.32, "0 to 0.3 eV": 0.63, "0 to 1.5 eV": 0.56}, "shares_at_the_fermi_level_percent": {"Co 3d": 31, "Pd 4d": 29, "As 4p": 28, "As 4s": 4, "the rest": 7}, "states_at_the_fermi_level_per_eV_per_atom_of_its_element": {"Co 3d": 0.72, "Pd 4d": 0.22, "As 4s": 0.049, "As 4p": 0.32}}, "ground_state": {"method": "r²SCAN", "program": "our DFT code", "energy_above_hull_meV_per_atom": 39, "magnetic_order": "antiferromagnetic", "kind_of_order_is_decided_in_this_method": false}, "notes_on_the_results": {"notes": ["Within 1.5 eV of the Fermi level the density of states, per eV and atom and averaged over about 0.1 eV, is highest (1.47) at the lower end of that range. Within 1.5 eV of the Fermi level it is lowest (0.22) at −0.65 eV.", "The remaining notes are on the crystal's structure and ground state.", "The magnetic order is undecided, since the lowest states are too close to rank with confidence. DFT often gives a metal weak moments that the real one lacks, so this one's may not be real."]}, "run_times": {"this_property": ["Our DFT code, r²SCAN single point with density of states (24 atoms, 147 k-points, 864-point k-mesh for the density of states, spin-polarised): 9.4 min on 16 vCPUs (Intel Xeon)."]}}